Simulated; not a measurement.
{"formula": "Y2ZrRhPt2Zn3", "space_group": "Amm2", "property": "relaxed structure and formation energy", "method": {"name": "r²SCAN", "program": "dft", "known_error": "On alloys and other crystals with few anions or none in our tests, it missed measured formation enthalpies by 0.05 eV per atom and volumes by 1.5% on average. Its competing phases and elements may have used any of our builds. Put on one zero, their energies agreed within 0.13 meV per atom in nine of ten, but about one magnetic run in fifty ended in another state."}, "notes": ["A learned potential took the relaxation's first steps, and DFT finished it. No distortion of lower symmetry was looked for, except any that an order of spins or orbitals brings, so the crystal may be unstable against one.", "The values with spin–orbit coupling rest on a further run, with no atom moved. All the others leave it out.", "The hull is built from a list of measured and predicted phases of these elements, in the same method. Most of those were relaxed by a learned potential and then loosely by DFT, which in a few left the potential's cell as it was.", "In our tests the cohesive energies of 22 transition metals missed by 0.4 eV per atom on average, and a compound carries its elements' errors in proportion.", "The states at the Fermi level are averaged over about 0.1 eV.", "A label such as Zn1 counts that element's sites, in the structure's order.", "Our list of phases has no other structure of this formula, so none was compared."], "structure": {"cell": {"a": 3.839, "b": 12.191, "c": 7.176}, "sites": [["Y", "4d", 0, 0.2076, 0], ["Zr", "2a", 0, 0, 0.4216], ["Rh", "2a", 0, 0, 0.7858], ["Pt", "4e", 0.5, 0.1515, 0.302], ["Zn", "2b", 0.5, 0, 0.036], ["Zn", "4e", 0.5, 0.1271, 0.6817]], "relaxed_in": "r²SCAN", "before_relaxation": {"source": "a calculated one from the Open Quantum Materials Database", "space_group": "Amm2", "cell": {"a": 3.816, "b": 12.421, "c": 7.23}, "sites": [["Y", "4d", 0, 0.2032, 0], ["Zr", "2a", 0, 0, 0.4089], ["Rh", "2a", 0, 0, 0.7891], ["Pt", "4e", 0.5, 0.1571, 0.3031], ["Zn", "2b", 0.5, 0, 0.0469], ["Zn", "4e", 0.5, 0.1259, 0.6749]]}}, "values": {"formation_energy_eV_per_atom": -0.879, "energy_above_hull_meV_per_atom": 59, "cohesive_energy_eV_per_atom": 4.78, "band_gap_eV": 0.0, "states_at_fermi_level_per_eV_per_atom": 0.61, "unenhanced_sommerfeld_coefficient_mJ_per_K2_per_mol_of_atoms": 1.43, "density_g_per_cm3": 9.48, "volume_Å3_per_atom": 18.66, "magnetic_order": "none", "formation_energy_with_spin_orbit_eV_per_atom": -0.871, "band_gap_with_spin_orbit_eV": 0.0, "states_at_fermi_level_with_spin_orbit_per_eV_per_atom": 0.6, "dimensions_of_bonding": 3, "is_polar": true, "nearest_neighbours_Å": {"Rh–Zn": 2.58, "Zr–Rh": 2.61, "Pt–Zn": 2.66, "Y–Pt": 2.94}, "neighbours": {"Y": "4 Pt (2 at 2.94 and 2 at 2.97 Å), 1 Rh at 2.96 Å, 6 Zn (2 at 3.07, 2 at 3.14 and 2 at 3.19 Å) and 1 Zr at 3.61 Å", "Zr": "1 Rh at 2.61 Å, 4 Pt at 2.80 Å, 6 Zn (4 at 3.09 and 2 at 3.37 Å) and 2 Y at 3.61 Å", "Rh": "6 Zn (4 at 2.58 and 2 at 2.63 Å), 1 Zr at 2.61 Å and 2 Y at 2.96 Å", "Pt": "3 Zn (1 at 2.66, 1 at 2.74 and 1 at 2.83 Å), 2 Zr at 2.80 Å and 4 Y (2 at 2.94 and 2 at 2.97 Å)", "Zn1": "2 Rh at 2.63 Å, 2 Pt at 2.66 Å, 2 Zn at 2.98 Å, 4 Y at 3.19 Å and 2 Zr at 3.37 Å", "Zn2": "2 Rh at 2.58 Å, 2 Pt at 2.74 and 2.83 Å, 2 Zn at 2.98 and 3.10 Å, 4 Y (2 at 3.07 and 2 at 3.14 Å) and 2 Zr at 3.09 Å"}, "shortest_distances_of_other_pairs_Å": {"Pt–Pt": 3.7, "Y–Y": 3.73, "Zr–Zr": 3.84, "Rh–Rh": 3.84}, "lowest_mixture_of_other_formulas": [{"formula": "YPtZn", "space_group": "Pnma", "share_of_atoms": 0.667, "formation_energy_eV_per_atom": -1.04, "structure_is_by_analogy": true}, {"formula": "ZrRhZn", "space_group": "Cmcm", "share_of_atoms": 0.333, "formation_energy_eV_per_atom": -0.735, "structure_is_from": "Alexandria"}], "energy_above_that_mixture_meV_per_atom": 59}, "notes_on_the_results": {"notes": ["The formation energy is relative to hcp Y (ferromagnetic in r²SCAN, unlike the real metal; the moments lower that metal by about 40 meV per Y atom), ω-Zr (lower in r²SCAN than its usual form), fcc Rh, fcc Pt and hcp Zn.", "No lower state came from starting with parallel spins."]}, "run_times": {"relaxation_and_ground_state": ["The learned potential PET-MAD, first guess at the structure, which DFT may not use (9 atoms): 18 s on 4 vCPUs (AMD EPYC).", "r²SCAN single point, 5 runs (9 atoms): from 10 s (180 k-points, light settings) to 32 s (528 k-points) on 4 vCPUs (AMD EPYC), summing to 1.9 min.", "r²SCAN relaxation (9 atoms, 224 k-points, 8 steps): 18 s on 16 vCPUs (AMD EPYC).", "r²SCAN single point with band energies (9 atoms, 300 k-points, bands at 226 k-points): 11 s on 16 vCPUs (AMD EPYC).", "r²SCAN single point with density of states (9 atoms, 128 k-points, 1,024-point k-mesh for the density of states): 14 s on 16 vCPUs (AMD EPYC).", "r²SCAN+SOC single point with density of states (9 atoms, 128 k-points, 1,024-point k-mesh for the density of states): 38 s on 16 vCPUs (AMD EPYC).", "Together these used 31 vCPU-minutes."]}}